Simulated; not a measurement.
{"formula": "K2Se", "space_group": "Fm-3m", "property": "Raman spectrum", "method": {"name": "harmonic modes at Γ, from force constants by displacements in r²SCAN+rVV10, and Born charges and Raman tensors by perturbation theory in r²SCAN, with Placzek's formula for a powder's areas at 532 nm and 300 K, off resonance", "program": "The DFT code, with our own scripts for the modes, their symmetries and their areas", "known_error": "In our tests on 40 insulators, half of 110 measured Raman lines were met within 1.4%, and nine in ten within 7%; the line of largest area was the one that is measured strongest in 8 of 10 crystals (whose spectra we took from memory), and no efficiency was set against a measured one."}, "notes": ["The remaining notes are on the crystal's structure and ground state.", "The gap in r²SCAN+rVV10 is typically 20 to 30% too narrow, by our tests."], "caution": "Some of these results are doubtful; see the notes after them.", "values": {"lines_allowed_by_symmetry": 1, "strongest_line_cm-1": 124, "strongest_line_percent_of_area": 100, "strongest_line_efficiency_1e-9_per_cm_per_sr": 2.6, "total_efficiency_1e-9_per_cm_per_sr": 2.6, "lines": [{"frequency_cm-1": 124, "symmetry": "T2g", "area_percent_of_strongest": 100, "kinetic_energy_and_motion": "K 100%"}], "optical_modes_by_where_symmetry_allows_them": {"Raman": "T2g", "infrared": "T1u"}, "mean_electronic_permittivity": 3.08}, "structure": {"cell": {"a": 7.628}, "sites": [["K", "8c", 0.25, 0.25, 0.25], ["Se", "4a", 0, 0, 0]], "relaxed_in": "r²SCAN+rVV10", "starting_structure": "a measured one from the Crystallography Open Database"}, "ground_state": {"method": "r²SCAN+rVV10", "program": "dft", "energy_above_hull_meV_per_atom": 0, "magnetic_order": "none"}, "notes_on_the_results": {"notes": ["With a least direct gap of only 2.64 eV in r²SCAN+rVV10, the Raman strengths are rough, and in our test a gap of 1.2 eV gave ZnO the wrong strongest line. They grow fast as a gap narrows, so any error in the gap shows in them, and a laser of 2.33 eV that is near the real gap, or above it, gives other strengths, by resonance.", "A separate calculation of its harmonic spectrum, by frozen waves, found no imaginary mode at its own wavevectors."]}, "run_times": {"this_property": ["r²SCAN+rVV10 finite-difference Γ-point phonons with their ground state (3 atoms, 5×5×5 k-mesh): 12 s on 4 vCPUs (AMD EPYC).", "r²SCAN DFPT permittivity and Born charges with their ground state (3 atoms, 5×5×5 k-mesh, further k-points of its own for the field's response): 14 s on 4 vCPUs (AMD EPYC).", "r²SCAN DFPT Raman tensors and χ⁽²⁾ with their ground state (3 atoms, 5×5×5 k-mesh, further k-points of its own for the field's response): 15 s on 16 vCPUs (Intel Xeon).", "Together these used 5.7 vCPU-minutes."]}}